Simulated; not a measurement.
{"series": "dissociative adsorption, as the site changes (reaction: SiH₂Cl₂(g) → SiHCl₂* + H*; crystal: 4H-SiC; face: (0001) with bilayer steps; cover of the other sites: H)", "what_changes": "the site", "about": "These values are gathered from the members' own records, and the series may have further members that aren't given here. A pair of members is compared in the methods that have both. The methods disagree on it if two put it in opposite orders, each by more than any stated margin, and it's otherwise too close to tell if one is within that margin. Signs are counted likewise. A percentage is null where the mean size is within the margin. Agreement between methods doesn't show that they're right.", "quantities": [{"quantity": "the barrier from the lowest earlier minimum on the surface to the saddle, in eV", "methods_and_checks": ["Plane-wave PAW DFT on slabs in the DFT code, with no zero-point terms. A learned potential proposed the structures, r²SCAN+rVV10 converged them, and any other method is a single point on those. This sort of step missed our check against measurements. Against 3 measured activation energies of hydrides' and HCl's sticking on Si(001) and Ge(001), with zero-point terms added and the lowest of our mechanisms for each, r²SCAN+rVV10 was off by 0.33 eV on average (98% of their mean size), and too low in each. On the same structures the error was 0.26 eV (77%) in HSE06-D3(BJ), 0.21 eV (62%) in rev-vdW-DF2, 0.19 eV (57%) in RPBE. An apparent activation energy of sticking is only a rough measure of the saddle's energy from the gas. RPBE has no dispersion term, so can put a state that dispersion binds, as it does a large adsorbed molecule, far too high. The methods' agreement is therefore also counted without it."], "members": [{"member": "at an atom of a step's edge and a top atom bonded to it (bare C and bare Si)", "note": "Its reaction energy is for the product in which SiHCl₂ goes to the Si atom and H to the C atom, and its other values are for a path on which SiHCl₂ goes to the C atom and H to the Si atom.", "r²SCAN+rVV10": 0.3, "HSE06-D3(BJ)": 0.27, "rev-vdW-DF2": 0.32, "RPBE": 0.24, "ωB97M-V": 0.42}, {"member": "at an atom of a step's edge and the lower terrace's nearest (bare C and bare Si)", "note": "Its own record lists a doubt.", "r²SCAN+rVV10": 0.05, "HSE06-D3(BJ)": 0.02, "rev-vdW-DF2": 0.07, "RPBE": 0.16}, {"member": "at two neighbouring atoms of a step's edge (bare C and bare C)", "note": "Only a part of the step has a saddle."}], "agreement": {"margin": 0.03, "all methods but RPBE": {"on_each_member's_sign": {"agree": 1, "disagree": 0, "too_close_to_tell": 1}, "on_each_pair's_order": {"agree": 1, "disagree": 0}}, "all methods": {"on_each_member's_sign": {"agree": 1, "disagree": 0, "too_close_to_tell": 1}, "on_each_pair's_order": {"agree": 1, "disagree": 0}}, "HSE06-D3(BJ) against r²SCAN+rVV10": {"on_each_member's_sign": {"agree": 1, "disagree": 0, "too_close_to_tell": 1}, "on_each_pair's_order": {"agree": 1, "disagree": 0}, "mean_difference": -0.03, "mean_absolute_difference_as_percent_of_the_mean_size": 17.1, "mean_absolute_difference_in_changes_between_members_as_percent_of_their_mean_size": 0.0}, "rev-vdW-DF2 against r²SCAN+rVV10": {"on_each_member's_sign": {"agree": 2, "disagree": 0}, "on_each_pair's_order": {"agree": 1, "disagree": 0}, "mean_difference": 0.02, "mean_absolute_difference_as_percent_of_the_mean_size": 11.4, "mean_absolute_difference_in_changes_between_members_as_percent_of_their_mean_size": 0.0}, "RPBE against r²SCAN+rVV10": {"on_each_member's_sign": {"agree": 2, "disagree": 0}, "on_each_pair's_order": {"agree": 1, "disagree": 0}, "mean_difference": 0.025, "mean_absolute_difference_as_percent_of_the_mean_size": 48.6, "mean_absolute_difference_in_changes_between_members_as_percent_of_their_mean_size": 68.0}}}, {"quantity": "the largest rise on the whole way from the reactants to the products, any desorption included, in eV", "methods_and_checks": ["Plane-wave PAW DFT on slabs in the DFT code, with no zero-point terms. A learned potential proposed the structures, r²SCAN+rVV10 converged them, and any other method is a single point on those. This sort of step missed our check against measurements. Against 3 measured activation energies of hydrides' and HCl's sticking on Si(001) and Ge(001), with zero-point terms added and the lowest of our mechanisms for each, r²SCAN+rVV10 was off by 0.33 eV on average (98% of their mean size), and too low in each. On the same structures the error was 0.26 eV (77%) in HSE06-D3(BJ), 0.21 eV (62%) in rev-vdW-DF2, 0.19 eV (57%) in RPBE. An apparent activation energy of sticking is only a rough measure of the saddle's energy from the gas. RPBE has no dispersion term, so can put a state that dispersion binds, as it does a large adsorbed molecule, far too high. The methods' agreement is therefore also counted without it."], "members": [{"member": "at an atom of a step's edge and a top atom bonded to it (bare C and bare Si)", "note": "Its reaction energy is for the product in which SiHCl₂ goes to the Si atom and H to the C atom, and its other values are for a path on which SiHCl₂ goes to the C atom and H to the Si atom.", "r²SCAN+rVV10": 0.3, "HSE06-D3(BJ)": 0.27, "rev-vdW-DF2": 0.32, "RPBE": 0.37, "ωB97M-V": 0.42}, {"member": "at an atom of a step's edge and the lower terrace's nearest (bare C and bare Si)", "note": "Its own record lists a doubt.", "r²SCAN+rVV10": 0.05, "HSE06-D3(BJ)": 0.02, "rev-vdW-DF2": 0.07, "RPBE": 0.48}, {"member": "at two neighbouring atoms of a step's edge (bare C and bare C)", "note": "Its own record lists a doubt. The program warned of one of its states in rev-vdW-DF2.", "r²SCAN+rVV10": 0.23, "HSE06-D3(BJ)": 0.18, "rev-vdW-DF2": 0.16, "RPBE": 0.56, "ωB97M-V": 0.36}], "agreement": {"margin": 0.03, "all methods but RPBE": {"on_each_member's_sign": {"agree": 2, "disagree": 0, "too_close_to_tell": 1}, "on_each_pair's_order": {"agree": 3, "disagree": 0}}, "all methods": {"on_each_member's_sign": {"agree": 2, "disagree": 0, "too_close_to_tell": 1}, "on_each_pair's_order": {"agree": 1, "disagree": 2}}, "HSE06-D3(BJ) against r²SCAN+rVV10": {"on_each_member's_sign": {"agree": 2, "disagree": 0, "too_close_to_tell": 1}, "on_each_pair's_order": {"agree": 3, "disagree": 0}, "mean_difference": -0.0367, "mean_absolute_difference_as_percent_of_the_mean_size": 19.0, "mean_absolute_difference_in_changes_between_members_as_percent_of_their_mean_size": 8.0}, "rev-vdW-DF2 against r²SCAN+rVV10": {"on_each_member's_sign": {"agree": 3, "disagree": 0}, "on_each_pair's_order": {"agree": 3, "disagree": 0}, "mean_difference": -0.01, "mean_absolute_difference_as_percent_of_the_mean_size": 19.0, "mean_absolute_difference_in_changes_between_members_as_percent_of_their_mean_size": 36.0}, "ωB97M-V against r²SCAN+rVV10": {"on_each_member's_sign": {"agree": 2, "disagree": 0}, "on_each_pair's_order": {"agree": 1, "disagree": 0}, "mean_difference": 0.125, "mean_absolute_difference_as_percent_of_the_mean_size": 47.2, "mean_absolute_difference_in_changes_between_members_as_percent_of_their_mean_size": 14.3}, "RPBE against r²SCAN+rVV10": {"on_each_member's_sign": {"agree": 3, "disagree": 0}, "on_each_pair's_order": {"agree": 1, "disagree": 2}, "mean_difference": 0.277, "mean_absolute_difference_as_percent_of_the_mean_size": 143.1, "mean_absolute_difference_in_changes_between_members_as_percent_of_their_mean_size": 144.0}}}, {"quantity": "the saddle's energy from the gas, in eV", "methods_and_checks": ["Plane-wave PAW DFT on slabs in the DFT code, with no zero-point terms. A learned potential proposed the structures, r²SCAN+rVV10 converged them, and any other method is a single point on those. This sort of step missed our check against measurements. Against 3 measured activation energies of hydrides' and HCl's sticking on Si(001) and Ge(001), with zero-point terms added and the lowest of our mechanisms for each, r²SCAN+rVV10 was off by 0.33 eV on average (98% of their mean size), and too low in each. On the same structures the error was 0.26 eV (77%) in HSE06-D3(BJ), 0.21 eV (62%) in rev-vdW-DF2, 0.19 eV (57%) in RPBE. An apparent activation energy of sticking is only a rough measure of the saddle's energy from the gas. RPBE has no dispersion term, so can put a state that dispersion binds, as it does a large adsorbed molecule, far too high. The methods' agreement is therefore also counted without it."], "members": [{"member": "at an atom of a step's edge and a top atom bonded to it (bare C and bare Si)", "note": "Its reaction energy is for the product in which SiHCl₂ goes to the Si atom and H to the C atom, and its other values are for a path on which SiHCl₂ goes to the C atom and H to the Si atom.", "r²SCAN+rVV10": -0.35, "HSE06-D3(BJ)": -0.56, "rev-vdW-DF2": -0.29, "RPBE": 0.37, "ωB97M-V": -0.35}, {"member": "at an atom of a step's edge and the lower terrace's nearest (bare C and bare Si)", "note": "Its own record lists a doubt.", "r²SCAN+rVV10": -0.33, "HSE06-D3(BJ)": -0.67, "rev-vdW-DF2": -0.46, "RPBE": 0.48}, {"member": "at two neighbouring atoms of a step's edge (bare C and bare C)", "note": "Only a part of the step has a saddle."}], "agreement": {"margin": 0.03, "all methods but RPBE": {"on_each_member's_sign": {"agree": 2, "disagree": 0}, "on_each_pair's_order": {"agree": 0, "disagree": 0, "too_close_to_tell": 1}}, "all methods": {"on_each_member's_sign": {"agree": 0, "disagree": 2}, "on_each_pair's_order": {"agree": 0, "disagree": 1}}, "HSE06-D3(BJ) against r²SCAN+rVV10": {"on_each_member's_sign": {"agree": 2, "disagree": 0}, "on_each_pair's_order": {"agree": 0, "disagree": 0, "too_close_to_tell": 1}, "mean_difference": -0.275, "mean_absolute_difference_as_percent_of_the_mean_size": 80.9, "mean_absolute_difference_in_changes_between_members_as_percent_of_their_mean_size": null}, "rev-vdW-DF2 against r²SCAN+rVV10": {"on_each_member's_sign": {"agree": 2, "disagree": 0}, "on_each_pair's_order": {"agree": 0, "disagree": 0, "too_close_to_tell": 1}, "mean_difference": -0.035, "mean_absolute_difference_as_percent_of_the_mean_size": 27.9, "mean_absolute_difference_in_changes_between_members_as_percent_of_their_mean_size": null}, "RPBE against r²SCAN+rVV10": {"on_each_member's_sign": {"agree": 0, "disagree": 2}, "on_each_pair's_order": {"agree": 0, "disagree": 0, "too_close_to_tell": 1}, "mean_difference": 0.765, "mean_absolute_difference_as_percent_of_the_mean_size": 225.0, "mean_absolute_difference_in_changes_between_members_as_percent_of_their_mean_size": null}}}, {"quantity": "the adsorption energy, in eV", "methods_and_checks": ["Plane-wave PAW DFT on slabs in the DFT code, with no zero-point terms. A learned potential proposed the structures, r²SCAN+rVV10 converged them, and any other method is a single point on those. This sort of step missed our check against measurements. Against 3 measured activation energies of hydrides' and HCl's sticking on Si(001) and Ge(001), with zero-point terms added and the lowest of our mechanisms for each, r²SCAN+rVV10 was off by 0.33 eV on average (98% of their mean size), and too low in each. On the same structures the error was 0.26 eV (77%) in HSE06-D3(BJ), 0.21 eV (62%) in rev-vdW-DF2, 0.19 eV (57%) in RPBE. An apparent activation energy of sticking is only a rough measure of the saddle's energy from the gas. RPBE has no dispersion term, so can put a state that dispersion binds, as it does a large adsorbed molecule, far too high. The methods' agreement is therefore also counted without it."], "members": [{"member": "at an atom of a step's edge and a top atom bonded to it (bare C and bare Si)", "note": "Its reaction energy is for the product in which SiHCl₂ goes to the Si atom and H to the C atom, and its other values are for a path on which SiHCl₂ goes to the C atom and H to the Si atom.", "r²SCAN+rVV10": -0.66, "HSE06-D3(BJ)": -0.83, "rev-vdW-DF2": -0.61, "RPBE": 0.13, "ωB97M-V": -0.78}, {"member": "at an atom of a step's edge and the lower terrace's nearest (bare C and bare Si)", "note": "Its own record lists a doubt.", "r²SCAN+rVV10": -0.38, "HSE06-D3(BJ)": -0.69, "rev-vdW-DF2": -0.54, "RPBE": 0.32}, {"member": "at two neighbouring atoms of a step's edge (bare C and bare C)", "note": "Its own record lists a doubt.", "r²SCAN+rVV10": -0.29, "HSE06-D3(BJ)": -0.45, "rev-vdW-DF2": -0.3, "RPBE": 0.18, "ωB97M-V": -0.37}], "agreement": {"margin": 0.03, "all methods but RPBE": {"on_each_member's_sign": {"agree": 3, "disagree": 0}, "on_each_pair's_order": {"agree": 3, "disagree": 0}}, "all methods": {"on_each_member's_sign": {"agree": 0, "disagree": 3}, "on_each_pair's_order": {"agree": 2, "disagree": 1}}, "HSE06-D3(BJ) against r²SCAN+rVV10": {"on_each_member's_sign": {"agree": 3, "disagree": 0}, "on_each_pair's_order": {"agree": 3, "disagree": 0}, "mean_difference": -0.213, "mean_absolute_difference_as_percent_of_the_mean_size": 48.1, "mean_absolute_difference_in_changes_between_members_as_percent_of_their_mean_size": 40.5}, "rev-vdW-DF2 against r²SCAN+rVV10": {"on_each_member's_sign": {"agree": 3, "disagree": 0}, "on_each_pair's_order": {"agree": 3, "disagree": 0}, "mean_difference": -0.04, "mean_absolute_difference_as_percent_of_the_mean_size": 16.5, "mean_absolute_difference_in_changes_between_members_as_percent_of_their_mean_size": 56.8}, "ωB97M-V against r²SCAN+rVV10": {"on_each_member's_sign": {"agree": 2, "disagree": 0}, "on_each_pair's_order": {"agree": 1, "disagree": 0}, "mean_difference": -0.1, "mean_absolute_difference_as_percent_of_the_mean_size": 21.1, "mean_absolute_difference_in_changes_between_members_as_percent_of_their_mean_size": 10.8}, "RPBE against r²SCAN+rVV10": {"on_each_member's_sign": {"agree": 0, "disagree": 3}, "on_each_pair's_order": {"agree": 2, "disagree": 1}, "mean_difference": 0.653, "mean_absolute_difference_as_percent_of_the_mean_size": 147.4, "mean_absolute_difference_in_changes_between_members_as_percent_of_their_mean_size": 86.5}}}, {"quantity": "the reaction energy, in eV", "methods_and_checks": ["Plane-wave PAW DFT on slabs in the DFT code, with no zero-point terms. A learned potential proposed the structures, r²SCAN+rVV10 converged them, and any other method is a single point on those. This sort of step missed our check against measurements. Against 3 measured activation energies of hydrides' and HCl's sticking on Si(001) and Ge(001), with zero-point terms added and the lowest of our mechanisms for each, r²SCAN+rVV10 was off by 0.33 eV on average (98% of their mean size), and too low in each. On the same structures the error was 0.26 eV (77%) in HSE06-D3(BJ), 0.21 eV (62%) in rev-vdW-DF2, 0.19 eV (57%) in RPBE. An apparent activation energy of sticking is only a rough measure of the saddle's energy from the gas. RPBE has no dispersion term, so can put a state that dispersion binds, as it does a large adsorbed molecule, far too high. The methods' agreement is therefore also counted without it."], "members": [{"member": "at an atom of a step's edge and a top atom bonded to it (bare C and bare Si)", "note": "Its reaction energy is for the product in which SiHCl₂ goes to the Si atom and H to the C atom, and its other values are for a path on which SiHCl₂ goes to the C atom and H to the Si atom.", "r²SCAN+rVV10": -2.96, "HSE06-D3(BJ)": -3.23, "rev-vdW-DF2": -2.84, "RPBE": -2.17, "ωB97M-V": -3.03}, {"member": "at an atom of a step's edge and the lower terrace's nearest (bare C and bare Si)", "note": "Its own record lists a doubt.", "r²SCAN+rVV10": -3.26, "HSE06-D3(BJ)": -3.73, "rev-vdW-DF2": -3.24, "RPBE": -2.16}, {"member": "at two neighbouring atoms of a step's edge (bare C and bare C)", "note": "Its own record lists a doubt.", "r²SCAN+rVV10": -3.77, "HSE06-D3(BJ)": -4.26, "rev-vdW-DF2": -3.86, "RPBE": -2.76, "ωB97M-V": -4.34}], "agreement": {"margin": 0.03, "all methods but RPBE": {"on_each_member's_sign": {"agree": 3, "disagree": 0}, "on_each_pair's_order": {"agree": 3, "disagree": 0}}, "all methods": {"on_each_member's_sign": {"agree": 3, "disagree": 0}, "on_each_pair's_order": {"agree": 2, "disagree": 0, "too_close_to_tell": 1}}, "HSE06-D3(BJ) against r²SCAN+rVV10": {"on_each_member's_sign": {"agree": 3, "disagree": 0}, "on_each_pair's_order": {"agree": 3, "disagree": 0}, "mean_difference": -0.41, "mean_absolute_difference_as_percent_of_the_mean_size": 12.3, "mean_absolute_difference_in_changes_between_members_as_percent_of_their_mean_size": 27.2}, "rev-vdW-DF2 against r²SCAN+rVV10": {"on_each_member's_sign": {"agree": 3, "disagree": 0}, "on_each_pair's_order": {"agree": 3, "disagree": 0}, "mean_difference": 0.0167, "mean_absolute_difference_as_percent_of_the_mean_size": 2.3, "mean_absolute_difference_in_changes_between_members_as_percent_of_their_mean_size": 25.9}, "ωB97M-V against r²SCAN+rVV10": {"on_each_member's_sign": {"agree": 2, "disagree": 0}, "on_each_pair's_order": {"agree": 1, "disagree": 0}, "mean_difference": -0.32, "mean_absolute_difference_as_percent_of_the_mean_size": 9.5, "mean_absolute_difference_in_changes_between_members_as_percent_of_their_mean_size": 61.7}, "RPBE against r²SCAN+rVV10": {"on_each_member's_sign": {"agree": 3, "disagree": 0}, "on_each_pair's_order": {"agree": 2, "disagree": 0, "too_close_to_tell": 1}, "mean_difference": 0.967, "mean_absolute_difference_as_percent_of_the_mean_size": 29.0, "mean_absolute_difference_in_changes_between_members_as_percent_of_their_mean_size": 38.3}}}]}